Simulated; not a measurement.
{"formula": "CoPdSb6", "space_group": "C2/m", "property": "magnetic ground state among collinear orders", "method": {"name": "r²SCAN+rVV10", "program": "dft", "known_error": "On metals of V to Ni other than oxides and halides in our tests, it told rightly whether a magnet has a net moment or is an antiferromagnet in 82 of 96, made strong magnets' net moments 14% too large on average, and gave moments to 13 of 22 that have no magnetic order. Its competing phases and elements may have used any of our builds. Put on one zero, their energies agreed within 0.13 meV per atom in nine of ten, but about one magnetic run in fifty ended in another state."}, "notes": ["The moments are spins alone, and a site's is that within a sphere whose radius is about 0.4 of its atom's shortest bond.", "The values with spin–orbit coupling rest on a further run, with no atom moved and the spins started along c. All the others leave it out.", "Moments that are too large can reverse the polarisation's sign, as they do in iron.", "r²SCAN puts the magnetic metals Cr, Fe and Co too low in energy beside many of their compounds, so one that has been made can seem unstable, most of all where that element is among its competing phases.", "In our tests, without rVV10, r²SCAN made most magnetic metals' net moments too large, a few by over half. A weak moment can be several times too large, and even a large one may not be real."], "caution": "Some of these results are doubtful; see the notes after them.", "values": {"magnetic_order": "ferromagnetic", "kind_of_order_is_decided_in_this_method": false, "net_moment_μB_per_formula_unit": 0.34, "magnetisation_T": 0.02, "site_moments_μB": {"Co": 0.32, "Pd": 0.03}, "spin_polarisation_at_fermi_level_percent": -4, "with_spin_orbit": {"sizes_of_spin_moments_μB": {"Co": 0.33}, "net_spin_moment_μB_per_formula_unit": 0.36}, "without_it_on_the_same_k_points": {"sizes_of_spin_moments_μB": {"Co": 0.33}, "net_spin_moment_μB_per_formula_unit": 0.36}, "list_of_orders": [{"order": "parallel spins", "energy_meV_per_magnetic_atom": 0}, {"order": "no moments", "energy_meV_per_magnetic_atom": 3.0}]}, "structure": {"cell": {"a": 13.007, "b": 9.226, "c": 9.25, "beta": 134.69}, "sites": [["Co", "4e", 0.25, 0.25, 0], ["Pd", "4f", 0.25, 0.25, 0.5], ["Sb", "4i", 0.1512, 0, 0.3039], ["Sb", "4i", 0.1702, 0, 0.0114], ["Sb", "8j", 0.0089, 0.3437, 0.8481], ["Sb", "8j", 0.1559, 0.1611, 0.666]], "relaxed_in": "r²SCAN+rVV10", "starting_structure": "a calculated one from the Alexandria database"}, "ground_state": {"method": "r²SCAN+rVV10", "program": "dft", "energy_above_hull_meV_per_atom": 31}, "notes_on_the_results": {"notes": ["By their coarse meshes of k-points, the list's energies can be several meV off.", "The polarisation is averaged over about 0.1 eV, and is negative since it favours the minority spin.", "The magnetic order is undecided, since the lowest states are too close to rank with confidence. One of them has no moments, and the values are for another. DFT often gives a metal weak moments that the real one lacks, so this one's may not be real.", "This is the lowest state found from ten collinear starts. The list's distances and energies, per Co, are from rougher runs with fewer k-points, on the structure relaxed from parallel spins. With the two compared states relaxed and with the full k-points, the best other state lies 1.2 meV per Co higher."]}}